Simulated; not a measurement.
{"formula": "BaZnOS", "space_group": "Cmcm", "property": "vacancy", "of": {"defect": "O vacancy", "charge": 0}, "method": {"name": "r²SCAN supercell, relaxed in a fixed cell", "program": "dft", "known_error": "In 25 pure metals the vacancy's energy was 0.3 eV from the measured one on average and up to 1.1 eV off, and O's in twelve oxides 0.8 eV and up to 1.9; no alloy or metallic compound was checked, and of magnetic compounds only two oxides, whose O vacancies were 0.3 and 0.9 eV too high."}, "notes": ["It is in a supercell of 64 atoms that repeats every 10.0 Å.", "In the compound the chemical potential of O is at most its element's, and wherever it is lower, the vacancy costs less by as much.", "Only the neutral defect was calculated, though in a crystal with a gap a charged one may cost less.", "The remaining notes are on the crystal's structure and ground state.", "The gap in r²SCAN is typically 20 to 30% too narrow, by our tests."], "values": {"formation_energy_with_its_atom_put_in_its_element_eV": 4.69, "the_same_with_no_atom_moved_eV": 5.17, "element_as": "O₂ molecules", "change_of_net_moment_muB": 0.0}, "structure": {"cell": {"a": 3.954, "b": 12.904, "c": 6.124}, "sites": [["Ba", "4c", 0, 0.3926, 0.25], ["Zn", "4c", 0, 0.0971, 0.25], ["O", "4a", 0, 0, 0], ["S", "4c", 0, 0.6918, 0.25]], "relaxed_in": "r²SCAN", "starting_structure": "a measured one from the Crystallography Open Database"}, "ground_state": {"method": "r²SCAN", "program": "dft", "energy_above_hull_meV_per_atom": 0, "magnetic_order": "none"}, "notes_on_the_results": {"notes": ["Relaxing moves the nearest atoms: 2 Zn by 0.50 Å inwards. The only distance that shortens by 0.4 Å or more, to under 3.6 Å, is Zn–Zn, from 3.96 to 2.95 Å.", "The crystal's gap in r²SCAN is 2.69 eV, and the vacancy leaves 2.0 electrons in it, about 0.4 eV above the valence band.", "A learned potential (PET-OMat) gave DFT its first guess, and found no other low minimum by pushing the atoms around this vacancy. From the undistorted crystal, DFT reached the same energy."]}, "run_times": {"this_property": ["The learned potential PET-OMat, relaxations of a supercell with a vacancy (63 atoms, 1 defect position): 34 s on 16 vCPUs (AMD EPYC).", "r²SCAN relaxation in a fixed cell, 3 runs (8 k-points): from 17 s (64 atoms, 5 steps) to 21 s (63 atoms, 6 steps) on 16 vCPUs (AMD EPYC), summing to 58 s.", "r²SCAN single point, 6 runs (63 atoms): from 13 s (8 k-points) to 25 s (8 k-points, spin-polarised) on 16 vCPUs (AMD EPYC), summing to 2.0 min.", "r²SCAN single point, 2 runs (8 atoms): 10 s (64 k-points) and 16 s (128 k-points) on 4 vCPUs (AMD EPYC).", "Together these used 59 vCPU-minutes.", "Its runs, timed or not, include those on the perfect crystal, but not any shared ones behind its element's energy."]}}